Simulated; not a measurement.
{"formula": "Cr(SO4)2", "space_group": "R3", "property": "magnetic ground state among collinear orders", "method": {"name": "r²SCAN+U (U = 1 eV on Cr)", "program": "dft", "known_error": "On oxides and halides with a U in our tests, it told rightly whether a magnet has a net moment or is an antiferromagnet in 158 of 184, missed measured ordered moments by 0.3 μB on average, and gave an order to 10 of 11 that really have none. Its competing phases and elements may have used any of our builds. Put on one zero, their energies agreed within 0.13 meV per atom in nine of ten, but about one magnetic run in fifty ended in another state."}, "notes": ["The moments are spins alone, and a site's is that within a sphere whose radius is about 0.4 of its atom's shortest bond.", "A label such as Cr1 counts that element's sites, in the structure's order.", "The polarisation is averaged over about 0.1 eV."], "caution": "Some of these results are doubtful; see the notes after them.", "structure": {"cell": {"a": 8.017, "c": 22.19}, "sites": [["Cr", "3a", 0, 0, 0], ["Cr", "3a", 0, 0, 0.2003], ["Cr", "3a", 0, 0, 0.507], ["S", "9b", -0.0006, 0.2886, 0.6052], ["S", "9b", 0.0331, 0.6629, 0.773], ["O", "9b", 0.0209, 0.8034, 0.0484], ["O", "9b", 0.0388, 0.2057, 0.9429], ["O", "9b", 0.0847, 0.2265, 0.2478], ["O", "9b", 0.0917, 0.2239, 0.5582], ["O", "9b", 0.1447, 0.4497, 0.3273], ["O", "9b", 0.1667, 0.7261, 0.4371], ["O", "9b", 0.1968, 0.7511, 0.8177], ["O", "9b", 0.2088, 0.7724, 0.126]], "relaxed_in": "r²SCAN+U (U = 1 eV on Cr)", "starting_structure": "a calculated one from the Materials Project"}, "values": {"magnetic_order": "ferromagnetic", "kind_of_order_is_decided_in_this_method": true, "net_moment_μB_per_formula_unit": 2.0, "magnetisation_T": 0.17, "site_moments_μB": {"Cr1": 2.38, "Cr2": 1.9, "Cr3": 1.97, "O1": -0.03, "O2": -0.03, "O3": -0.04, "O4": -0.08, "O5": -0.09, "O6": -0.06, "O7": -0.05, "O8": -0.04}, "spin_polarisation_at_fermi_level_percent": 100, "whole_band_gap_of_the_insulating_spin_eV": 3.22, "list_of_orders": [{"order": "parallel spins", "energy_meV_per_magnetic_atom": 0}, {"order": "spins opposed in none of the Cr1–Cr2 pairs at 4.45 Å, 1/3 of the Cr2–Cr3 pairs at 4.67 Å, 1/3 of the Cr1–Cr2 pairs at 5.49 Å and 1/3 of the Cr1–Cr3 pairs at 5.83 Å", "energy_meV_per_magnetic_atom": 19.8}, {"order": "spins opposed in none of the Cr1–Cr2 pairs at 4.45 Å, 1/3 of the Cr2–Cr3 pairs at 4.67 Å, 2/3 of the Cr1–Cr2 pairs at 5.49 Å and 1/3 of the Cr1–Cr3 pairs at 5.83 Å", "energy_meV_per_magnetic_atom": 21}, {"order": "spins opposed in all of the Cr1–Cr2 pairs at 4.45 Å, none of the Cr2–Cr3 pairs at 4.67 Å, none of the Cr1–Cr2 pairs at 5.49 Å and none of the Cr1–Cr3 pairs at 5.83 Å", "energy_meV_per_magnetic_atom": 26}]}, "ground_state": {"method": "r²SCAN+U", "program": "dft", "energy_above_hull_meV_per_atom": 85}, "notes_on_the_results": {"notes": ["By their coarse meshes of k-points, the list's energies can be several meV off.", "This is the lowest state found from 27 collinear starts. The list's distances and energies, per Cr, are from rougher runs with fewer k-points, on the structure relaxed from parallel spins. The list leaves out further states, from +25 up.", "The Cr ions lie on a symmetry axis and, by a rough count from the net moment, may have their d level partly filled. Uniform strains that split it led to no clearly lower state, but no run started from a Jahn–Teller distortion that alternates from ion to ion. So r²SCAN+U could have missed a gap that needs such a distortion, or an order of the orbitals or charges.", "The electrons with a U may settle in several states, and this is the lowest that a search found in this cell.", "It is a half-metal, with its gap in the minority spin.", "The crystal comes out as a metal with its U, which suits insulators: a U favours moments, and an order of charges or orbitals that would open a gap can be missed."]}}